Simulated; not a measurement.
{"formula": "SrLaCuTe3", "space_group": "Cmcm", "property": "refractive index and optical absorption", "method": {"name": "r²SCAN+rVV10 by independent particles, moved to HSE06's gap, without excitons, local fields, phonons or spin–orbit coupling", "program": "dft", "known_error": "In our tests on 54 crystals with direct gaps over 1.2 eV, it missed the refractive index measured below the gap by 3% on average, while Abbe numbers were about a quarter too high, and absorption near the edge was often only half the measured."}, "notes": ["If p, d or f levels of Te form a band edge, spin–orbit coupling mixes them, which can brighten a weak or forbidden transition, though not one that parity forbids, and can shrink the spread between polarisations. r²SCAN+rVV10 misplaces the f levels of La, so the transitions from or to them are unreliable.", "The onsets share the error of HSE06's gap. In our tests on 80 compounds of Cu or Ag, HSE06 missed the measured gap by 0.35 eV on average, and was usually too narrow.", "Coordinates of k are in the reciprocal axes of the conventional cell.", "The remaining notes are on the crystal's structure and ground state.", "r²SCAN+rVV10 puts Cu's and Ag's filled d levels too high, so such a compound's gap is typically 0.6 to 1.1 eV too narrow, and can close.", "With spin–orbit coupling a gap in r²SCAN+rVV10 is usually too narrow, so it needn't be nearer the real one than the gap without."], "caution": "Some of these results are doubtful; see the notes after them.", "values": {"refractive_index_at_long_wavelengths": 2.81, "electronic_permittivity": 7.91, "refractive_index_at_589_nm": 3.28, "refractive_index_at_589_nm_by_polarisation": {"along a": 3.25, "along b": 3.29, "along c": 3.31}, "birefringence_at_long_wavelengths": 0.071, "birefringence_at_589_nm": 0.059, "abbe_number": null, "onset_of_direct_absorption_at_1_per_μm_eV": 1.95, "onset_above_band_gap_eV": 0.59, "onset_of_direct_absorption_at_10_per_μm_eV": 2.87, "direct_absorption_at_589_nm_per_μm": 3.0, "efficiency_of_an_ideal_solar_cell_0.5_μm_thick_by_direct_absorption_percent": 15.9}, "structure": {"cell": {"a": 4.43, "b": 14.425, "c": 11.858}, "sites": [["Sr", "4c", 0, 0.2481, 0.25], ["La", "4a", 0, 0, 0], ["Cu", "4c", 0, 0.5302, 0.25], ["Te", "4c", 0, 0.9219, 0.25], ["Te", "8f", 0, 0.3545, 0.5773]], "relaxed_in": "r²SCAN+rVV10", "starting_structure": "a calculated one from the Open Quantum Materials Database"}, "ground_state": {"method": "r²SCAN+rVV10", "program": "dft", "energy_above_hull_meV_per_atom": 39, "magnetic_order": "none"}, "notes_on_the_results": {"notes": ["Every transition is moved up by 0.37 eV, which makes the least direct gap 1.69 eV, as in HSE06. The band gap in HSE06 is 1.36 eV, and without phonons nothing is absorbed between the two.", "The transition across r²SCAN+rVV10's least direct gap, at a point near k = (0, 0.74, 0), is weak: its Kane energy 2|p|²/m is 0.02 eV, as a mean over polarisations (0.04 along a, 0.00 along b and 0.01 along c). That is summed over the 2 transitions within about 0.03 eV of the lowest. The first transition at that point whose mean Kane energy is 1 eV or more lies 1.17 eV higher.", "Some polarisation reaches 1 per μm at 1.92 eV, and at 2.16 eV all of them do, a spread of 0.24 eV. By axis, it is first reached at 2.03 eV along a, 1.92 eV along b and 2.16 eV along c.", "Up to 9 eV, the mean ε₂, smoothed by 0.1 eV, has peaks of 13 at 3.3 eV and 9.7 at 5.4 eV.", "Light of 589 nm lies above the direct gap, so the index there is the real part of a complex one, which we haven't tested and which can change fast with the wavelength. The mean index rises by 0.2699 from 656 to 486 nm, for an Abbe number of 8.4, which doesn't count, since the crystal absorbs at or near those wavelengths.", "Sunlight (AM1.5G) offers 34.2 mA/cm² above the band gap of 1.36 eV, of which a film 500 nm thick on a mirror, with no reflection at its front, absorbs 16.5 by direct transitions. With only the radiative loss of a perfect absorber with that gap, a film's efficiency would be 15.9%. With so indirect a gap a real film also absorbs with a phonon's help, as silicon does, and could be far more efficient.", "Spin–orbit coupling, which is left out, narrows the least direct gap by 0.19 eV, and may move the onsets by as much. The absorption at 589 nm could then be much stronger."]}, "run_times": {"this_property": ["HSE06 single point with band energies (12 atoms, 48 k-points, bands at 3 k-points): 63 s on 16 vCPUs (AMD EPYC).", "r²SCAN+rVV10 single point with independent-particle optics, 2 runs (12 atoms, 81 k-points): 54 s (1 k-point for the optics, 54 empty bands) and 16 min (100 empty bands, k·p interpolation between the k-points) on 4 vCPUs (AMD EPYC).", "Together these used 85 vCPU-minutes."]}}